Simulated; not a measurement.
{"formula": "TiCoRhIr", "space_group": "Pmmm", "property": "optical response and colour of a metal", "method": {"name": "r²SCAN", "program": "dft", "known_error": "In our tests on 21 metals, its reflectance near 633 nm missed the measured one by 4 percentage points in the median, but by 19 to 28 in copper, TiN and AuAl₂, and in an earlier test by 38 in VN."}, "notes": ["The spectrum is that of independent particles, without local fields or spin–orbit coupling. The free electrons' damping isn't calculated, but taken as 0.1 eV. The transitions between bands are smeared by 0.1 eV, and their lifetimes, which would smooth peaks and dips, are left out.", "A reflectance is a flat surface's at normal incidence, and the colour is that of its mirror reflection in daylight. They and ε are means over polarisations. The film is free-standing and has that mean ε, and the sunlight is AM1.5G. The sphere is far smaller than the wavelength, and a value for a range is a mean over photon energy. The dip is the lowest clear local minimum from 390 to 750 nm, and its place is only rough.", "These are the figures of the magnetic order that is given, and can change much with that order. The plasma energy and colour can be far off if the moments are false.", "The lowest plasmon is taken as the first energy at which ε₁ rises through zero with an ε₂ under 2, or under 5 if that zero is sharp. The strongest peak of energy loss can lie far higher. Over 8 eV ε₁ often grazes zero, so the plasmon can be many eV wide, and another zero could have counted. Its energy hasn't been tested against measurement.", "The remaining notes are on the crystal's structure and ground state.", "r²SCAN puts the magnetic metals Cr, Fe and Co too low in energy beside many of their compounds, so one that has been made can seem unstable, most of all where that element is among its competing phases.", "r²SCAN can give a metal moments that are too large, or that the real one lacks, and can choose the wrong order."], "caution": "The crystal's structure or ground state is in some doubt; see the notes after the results.", "structure": {"cell": {"a": 3.597, "b": 3.808, "c": 3.927}, "sites": [["Ti", "1a", 0, 0, 0], ["Co", "1g", 0, 0.5, 0.5], ["Rh", "1f", 0.5, 0.5, 0], ["Ir", "1d", 0.5, 0, 0.5]], "relaxed_in": "r²SCAN", "starting_structure": "a calculated one from the Alexandria database"}, "values": {"unscreened_plasma_energy_of_free_electrons_eV": 4.48, "least_unscreened_plasma_energy_over_polarisations_eV": 3.08, "polarisation_of_plasmon_and_onset": "along b", "lowest_plasmon_eV": 11.74, "interband_onset_eV": null, "reflectance_percent": {"450 nm": 67, "550 nm": 63, "633 nm": 59, "650 nm": 59}, "permittivity_at_633_nm": {"ε1": 13, "ε2": 37}, "dip_in_reflectance": {"wavelength_nm": 720, "reflectance_percent": 57}, "interband_ε2": {"0.5 eV": 57, "0.75 eV": 47, "1 eV": 48, "1.25 eV": 38, "1.5 eV": 35, "2 eV": 37, "3 eV": 30, "5 eV": 8.0}, "colour_CIELAB": {"L*": 83, "a*": -1, "b*": -4, "C*": 4}, "sunlight_absorbed_by_an_opaque_piece_percent": 37, "daylight_through_a_10_nm_film_percent": 9, "width_of_hyperbolic_range_eV": 0.0, "absorption_of_a_small_sphere_in_water_um2_per_um3": {"400 to 700 nm": 6.5, "700 to 1350 nm": 3.5}, "mean_interband_ε2_from_800_to_2500_nm": 44}, "ground_state": {"method": "r²SCAN", "program": "dft", "energy_above_hull_meV_per_atom": 48, "magnetic_order": "antiferromagnetic"}, "notes_on_the_results": {"notes": ["The free electrons' plasma energy is 4.48 eV (4.8 along a, 5.3 along b and 3.1 along c). The plasmon is given for light polarised along b, where the crystal conducts best. That polarisation's ε₁ first rises through zero at 1.33 eV, but with an ε₂ of 27 that is too damped to count as a plasmon. The lowest zero that is sharp, or has little loss, is the plasmon at 11.74 eV.", "Up to 8 eV, the mean ε₂ of the transitions between bands has a local peak of 44 at 2.3 eV. For light polarised along b, the ε₂ of the transitions between bands is already over 1 at 0.3 eV, the lowest energy that is looked at, so no onset is given. A clear window, in which it stays under 1 just above the plasmon, is looked for only where the plasmon lies under 5 eV.", "At 633 nm, depending on the polarisation, it reflects 59% along a, 57% along b and 62% along c, a contrast of 4 points by the unrounded values.", "The absorption of a small sphere of it in water has no strong, clear peak between 0.5 and 5 eV, but rises to 57 μm² per μm³ by 5 eV. The sphere's plasmon needs ε₁ near −3.5 and a small ε₂.", "From 0.42 eV to 1.33 eV, ε₁ is negative for one polarisation and positive for another, and that is the widest of several such stretches. But to count as hyperbolic it has to be larger in size than ε₂ in both, and no such range is 0.05 eV wide. Within that stretch it comes nearest at 0.71 eV, where ε is −4.9 + 41i along a, −20 + 59i along b and 18 + 56i along c.", "The remaining notes are on the crystal's structure and ground state.", "Against the structure on which the magnetic orders were first compared, the lowest one's relaxation strains the crystal by up to 2.9%."]}, "run_times": {"this_property": ["r²SCAN single point with independent-particle optics (8 atoms, 1,872 k-points, 936-point k-mesh for the optics, 140 bands, k·p interpolation between the k-points, spin-polarised): 2.3 min on 16 vCPUs (AMD EPYC)."]}}